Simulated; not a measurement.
{"formula": "CeAs2O6F2", "space_group": "P-3m1", "property": "one free layer's structure and bands, and the energy to peel it off the crystal", "method": {"name": "r²SCAN+rVV10, with HSE06 for the gap that is marked so", "program": "dft", "known_error": "In our tests its exfoliation energies lay within the wide scatter of measurements for three crystals and 35% under the one measurement for a fourth, the gaps of 11 monolayers were on average a fifth narrower than tunnelling spectra give on a substrate (which itself narrows them), and the ionisation energies of three dichalcogenides were within 0.15 eV of the usual values on a substrate, so that with the narrow gaps their affinities came out 0.4 to 0.6 eV too large, while wide-gap BN's ionisation energy was 1.5 eV too small. Those tests were all without HSE06."}, "notes": ["The layer's values leave out spin–orbit coupling.", "The shortest contact between the crystal's layers is O–F.", "The layer was relaxed with about 14 Å of vacuum between its images, keeping its symmetry, and wasn't tested for distortions or unstable vibrations. Its cell is converged to about 0.3% by its stress, with any steps made between relaxations in fixed cells.", "The space group and the ground state are the bulk crystal's, as are the sizes of the errors in the later notes, though their warnings about the method hold for the layer too.", "The remaining notes are on the crystal's structure and ground state.", "The gap in r²SCAN+rVV10 is typically 20 to 30% too narrow, by our tests."], "caution": "Some of these results are doubtful; see the notes after them.", "values": {"exfoliation_energy_meV_per_Å2": 19.7, "exfoliation_energy_meV_per_atom": 56, "layer_band_gap_eV": 2.08, "layer_gap_is_direct": true, "layer_valence_top_at": "Γ", "layer_conduction_bottom_at": "Γ", "layer_band_gap_hse06_eV": 3.7, "layer_ionisation_energy_eV": 8.69, "layer_electron_affinity_eV": 6.62, "layer_magnetic_order": "none", "layer_thickness_between_outermost_nuclei_Å": 6.77, "layer_strain_when_freed_percent": -1.1, "layer_spacing_in_the_crystal_Å": 5.1, "shortest_contact_between_layers_Å": 3.06}, "structure": {"free_layer": {"layer_group_in_its_standard_setting": "p-3m1", "cell": {"a": 5.95, "b": 5.95, "gamma": 120.0}, "columns": ["element", "x", "y", "height_Å"], "atoms": [["Ce", 0.0, 0.0, 0.0], ["As", 0.3333, 0.6667, -1.694], ["As", 0.6667, 0.3333, 1.694], ["O", 0.1779, 0.3559, -1.255], ["O", 0.1779, 0.8221, -1.255], ["O", 0.6441, 0.8221, -1.255], ["O", 0.3559, 0.1779, 1.255], ["O", 0.8221, 0.1779, 1.255], ["O", 0.8221, 0.6441, 1.255], ["F", 0.3333, 0.6667, -3.387], ["F", 0.6667, 0.3333, 3.387]], "relaxed_in": "r²SCAN+rVV10"}, "bulk_crystal": {"cell": {"a": 6.018, "c": 5.099}, "sites": [["Ce", "1a", 0, 0, 0], ["As", "2d", "1/3", "2/3", 0.3157], ["O", "6i", 0.1788, 0.8212, 0.2383], ["F", "2d", "1/3", "2/3", 0.6518]], "relaxed_in": "r²SCAN+rVV10", "starting_structure": "a calculated one, made by putting other elements into a structure from the Materials Project or the Crystallography Open Database and relaxing it with the learned potential PET-OMat"}}, "ground_state": {"method": "r²SCAN+rVV10", "program": "dft", "energy_above_hull_meV_per_atom": 60, "magnetic_order": "none"}, "notes_on_the_results": {"notes": ["Where the edges lie is less sure than the gap, since other valleys may come close.", "In HSE06, by the DFT code, at the same positions and without spin–orbit coupling, the layer's gap is 3.70 eV, direct or nearly so. The crystal's gap in HSE06 is 3.56 eV.", "The remaining notes are on the crystal's structure and ground state.", "The crystal's relaxation moved far from the starting structure."]}, "run_times": {"this_property": ["r²SCAN+rVV10 single point, 4 runs (11 atoms): from 8 s (96 k-points) to 13 s (16 k-points, cell with vacuum) on 4 vCPUs, summing to 42 s.", "r²SCAN+rVV10 relaxation in a fixed cell, 3 runs (11 atoms, 16 k-points, cell with vacuum): from 12 s (4 steps) to 19 s (6 steps) on 4 vCPUs, summing to 50 s.", "r²SCAN+rVV10 single point with band energies (11 atoms, 16 k-points, bands at 26 k-points, cell with vacuum): 9 s on 16 vCPUs (AMD EPYC).", "r²SCAN+rVV10 single point with band energies (11 atoms, 16 k-points, bands at 8 k-points, cell with vacuum): 18 s on 4 vCPUs (Intel Xeon).", "HSE06 single point with band energies (11 atoms, 36 k-points, bands at 1 k-point, cell with vacuum): 66 s on 32 vCPUs (AMD EPYC).", "HSE06 single point with band energies (11 atoms, 80 k-points, bands at 1 k-point): 26 s on 16 vCPUs (AMD EPYC).", "Together these used 52 vCPU-minutes."]}}